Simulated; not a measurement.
{"formula": "Ca2CoTiO6", "space_group": "P2_1/c", "property": "phonon spectrum", "method": {"name": "harmonic phonons by finite displacements in r²SCAN+U", "program": "The DFT code for the forces and phonopy 4.13 for the interpolation, with our own scripts for the force constants and sums", "known_error": "In our tests of r²SCAN on magnetic insulators, mostly with a U, the highest optical frequency at Γ, without any longitudinal shift, was typically 1% from the measured one and at worst 35% (17 crystals), and the entropy, which lacks the spins' part, up to 22% too low (4)."}, "notes": ["The force constants are from frozen waves at 8 distinct wavevectors, on a superlattice that is at least 10 Å across.", "The LO–TO splitting is from Born charges and ε∞ found by perturbation theory with PBEsol+U, on the crystal as relaxed in PBEsol+U, with a U of 3.32 eV on Co, so the longitudinal modes and the highest frequency are less sure than the rest.", "The sums over the modes are given whether or not the crystal survives to each temperature, and leave out anharmonicity, thermal expansion and the spins' part.", "An instability between the calculated wavevectors could be missed, as could a weak one to a uniform strain.", "The Debye temperature is that of a Debye spectrum with the same mean frequency, and can lie far from the usual one, which rests on the sound waves.", "The dispersion's lines are in the reciprocal axes of the conventional cell, and run from Γ up to the wave that doubles the primitive cell. A point with * is interpolated, which is least sure for the lowest branches, and can make a real mode imaginary. At ζ = 0 the longitudinal modes have their shift for that direction.", "Wavevectors q are in the reciprocal axes of the conventional cell.", "The remaining notes are on the crystal's structure and ground state.", "In our tests on oxides, the gap in r²SCAN with a U missed measured ones by 0.5 eV on average, and was about as often too wide as too narrow.", "r²SCAN+U can choose the wrong magnetic order, or give one to a crystal that really has none."], "structure": {"cell": {"a": 5.293, "b": 5.324, "c": 9.16, "beta": 125.18}, "sites": [["Ca", "4e", 0.2424, 0.036, 0.7494], ["Co", "2a", 0, 0, 0], ["Ti", "2d", 0.5, 0, 0.5], ["O", "4e", 0.1721, 0.2181, 0.4645], ["O", "4e", 0.2468, 0.7096, 0.4644], ["O", "4e", 0.3132, 0.0124, 0.2449]], "relaxed_in": "r²SCAN+U (U = 2.3 eV on Co and 1.4 eV on Ti)", "starting_structure": "a calculated one from the Alexandria database"}, "values": {"has_imaginary_modes": false, "highest_frequency_cm-1": 784, "optical_frequencies_at_gamma_cm-1": [143, 149, 151, 153, 166, 174, 179, 183, 184, 196, 214, 218, 224, 226, 231, 232, 242, 253, 256, 261, 265, 279, 283, 283, 311, 318, 318, 325, 338, 344, 345, 347, 372, 376, 404, 420, 420, 437, 444, 446, 454, 458, 465, 469, 471, 472, 515, 518, 520, 534, 553, 553, 554, 560, 714, 747, 778], "frequencies_at_zone_boundary_cm-1": {"q = (1/2, 0, 0)": [100, 101, 133, 135, 151, 153, 156, 161, 172, 178, 178, 191, 200, 218, 222, 223, 232, 238, 248, 253, 253, 263, 274, 276, 278, 297, 301, 306, 316, 317, 326, 326, 353, 364, 368, 369, 378, 400, 408, 409, 410, 415, 439, 440, 483, 485, 487, 492, 502, 508, 519, 523, 560, 568, 574, 581, 736, 739, 784, 784], "q = (0, 0, 1/2)": [101, 101, 104, 104, 162, 162, 167, 167, 178, 178, 188, 188, 192, 192, 221, 221, 225, 225, 239, 239, 244, 244, 277, 277, 288, 288, 297, 297, 325, 325, 336, 336, 358, 358, 370, 370, 407, 407, 414, 414, 440, 440, 456, 456, 463, 463, 495, 495, 498, 498, 525, 525, 534, 534, 554, 554, 730, 730, 772, 772], "q = (1/2, 1/2, 1/2)": [107, 107, 136, 136, 142, 142, 174, 174, 174, 174, 184, 184, 186, 186, 211, 211, 230, 230, 265, 265, 278, 278, 290, 290, 293, 293, 301, 301, 322, 322, 329, 329, 354, 354, 371, 371, 379, 379, 400, 400, 449, 449, 452, 452, 457, 457, 471, 471, 507, 507, 533, 533, 544, 544, 557, 557, 705, 705, 752, 752], "q = (0, 1/2, 1/2)": [112, 112, 135, 135, 137, 137, 152, 152, 160, 160, 200, 200, 211, 211, 228, 228, 237, 237, 260, 260, 263, 263, 291, 291, 291, 291, 303, 303, 316, 316, 317, 317, 356, 356, 381, 381, 393, 393, 397, 397, 428, 428, 447, 447, 480, 480, 485, 485, 498, 498, 514, 514, 566, 566, 574, 574, 735, 735, 781, 781], "q = (0, 1/2, 0)": [119, 119, 138, 138, 144, 144, 153, 153, 173, 173, 192, 192, 201, 201, 223, 223, 234, 234, 245, 245, 256, 256, 272, 272, 291, 291, 308, 308, 322, 322, 340, 340, 351, 351, 382, 382, 388, 388, 422, 422, 431, 431, 440, 440, 480, 480, 491, 491, 495, 495, 517, 517, 544, 544, 572, 572, 727, 727, 771, 771], "q = (1/2, 0, 1/2)": [119, 119, 129, 129, 149, 149, 151, 151, 182, 182, 190, 190, 205, 205, 217, 217, 227, 227, 240, 240, 262, 262, 270, 270, 282, 282, 300, 300, 324, 324, 328, 328, 352, 352, 395, 395, 404, 404, 409, 409, 415, 415, 424, 424, 480, 480, 487, 487, 498, 498, 538, 538, 546, 546, 567, 567, 731, 731, 775, 775], "q = (1/2, 1/2, 0)": [122, 122, 135, 135, 145, 145, 155, 155, 168, 168, 172, 172, 217, 217, 222, 222, 240, 240, 259, 259, 264, 264, 277, 277, 306, 306, 320, 320, 329, 329, 332, 332, 348, 348, 366, 366, 384, 384, 410, 410, 424, 424, 442, 442, 465, 465, 481, 481, 507, 507, 533, 533, 547, 547, 553, 553, 722, 722, 757, 757]}, "dispersion_cm-1": {"(ζ, 0, 0)": {"ζ = 0": [0, 0, 0, 143, 150, 151, 153, 166, 174, 179, 183, 185, 196, 218, 222, 224, 226, 232, 232, 242, 253, 261, 261, 279, 283, 283, 309, 313, 318, 325, 333, 344, 345, 347, 372, 376, 403, 415, 420, 420, 439, 446, 454, 456, 465, 469, 471, 472, 479, 515, 518, 520, 534, 553, 554, 556, 700, 714, 747, 778], "ζ = 1/4*": [82, 88, 125, 135, 147, 155, 161, 165, 179, 184, 185, 193, 200, 204, 211, 213, 222, 229, 238, 240, 252, 256, 272, 278, 280, 289, 294, 296, 320, 322, 345, 348, 350, 363, 379, 379, 390, 393, 410, 421, 428, 430, 438, 445, 465, 476, 488, 490, 493, 504, 521, 532, 541, 556, 561, 565, 718, 730, 765, 783], "ζ = 1/2": [100, 101, 133, 135, 151, 153, 156, 161, 172, 178, 178, 191, 200, 218, 222, 223, 232, 238, 248, 253, 253, 263, 274, 276, 278, 297, 301, 306, 316, 317, 326, 326, 353, 364, 368, 369, 378, 400, 408, 409, 410, 415, 439, 440, 483, 485, 487, 492, 502, 508, 519, 523, 560, 568, 574, 581, 736, 739, 784, 784]}, "(0, ζ, 0)": {"ζ = 0": [0, 0, 0, 143, 149, 151, 157, 166, 174, 179, 183, 185, 196, 214, 218, 225, 231, 232, 237, 242, 253, 256, 265, 279, 283, 283, 311, 312, 317, 318, 338, 343, 344, 347, 371, 376, 404, 413, 420, 437, 445, 446, 451, 454, 458, 467, 471, 472, 472, 515, 518, 520, 550, 553, 554, 560, 689, 714, 747, 778], "ζ = 1/4*": [70, 79, 112, 133, 148, 155, 160, 166, 172, 176, 192, 198, 204, 205, 209, 216, 225, 225, 242, 243, 255, 259, 269, 273, 275, 300, 308, 312, 319, 325, 338, 339, 351, 360, 368, 375, 390, 413, 421, 427, 432, 437, 445, 455, 466, 467, 477, 485, 491, 510, 515, 519, 548, 549, 559, 567, 705, 721, 757, 779], "ζ = 1/2": [119, 119, 138, 138, 144, 144, 153, 153, 173, 173, 192, 192, 201, 201, 223, 223, 234, 234, 245, 245, 256, 256, 272, 272, 291, 291, 308, 308, 322, 322, 340, 340, 351, 351, 382, 382, 388, 388, 422, 422, 431, 431, 440, 440, 480, 480, 491, 491, 495, 495, 517, 517, 544, 544, 572, 572, 727, 727, 771, 771]}, "(0, 0, ζ)": {"ζ = 0": [0, 0, 0, 143, 150, 151, 153, 166, 174, 183, 184, 185, 196, 218, 218, 224, 226, 232, 232, 242, 253, 256, 261, 279, 283, 283, 308, 313, 318, 325, 338, 344, 345, 347, 372, 376, 403, 413, 420, 420, 444, 446, 453, 454, 465, 469, 471, 472, 472, 516, 518, 520, 534, 553, 554, 560, 704, 714, 747, 778], "ζ = 1/4*": [54, 57, 93, 134, 134, 156, 162, 167, 174, 179, 184, 194, 204, 208, 213, 225, 227, 232, 232, 236, 249, 269, 271, 273, 277, 289, 291, 306, 314, 328, 335, 341, 346, 363, 372, 389, 397, 401, 417, 428, 433, 444, 449, 460, 466, 466, 479, 483, 484, 513, 519, 526, 532, 544, 553, 558, 716, 724, 756, 778], "ζ = 1/2": [101, 101, 104, 104, 162, 162, 167, 167, 178, 178, 188, 188, 192, 192, 221, 221, 225, 225, 239, 239, 244, 244, 277, 277, 288, 288, 297, 297, 325, 325, 336, 336, 358, 358, 370, 370, 407, 407, 414, 414, 440, 440, 456, 456, 463, 463, 495, 495, 498, 498, 525, 525, 534, 534, 554, 554, 730, 730, 772, 772]}}, "density_of_states": {"bin_width_cm-1": 40, "percent_of_modes": [0, 0, 3, 8, 9, 10, 9, 8, 8, 7, 8, 7, 7, 7, 2, 0, 0, 1, 3, 3]}, "mean_frequency_cm-1": 353, "mean_frequency_by_element_cm-1": {"Ca": 210, "Co": 343, "Ti": 282, "O": 414}, "debye_temperature_of_the_mean_frequency_K": 677, "widest_gap_cm-1": 108, "branch_groups": [{"branches": 56, "range_cm-1": [0, 581], "kinetic_energy_percent": {"O": 58, "Ca": 21, "Co": 11, "Ti": 10}}, {"branches": 2, "range_cm-1": [689, 739], "kinetic_energy_percent": {"O": 90}}, {"branches": 2, "range_cm-1": [747, 784], "kinetic_energy_percent": {"O": 96}}], "zero_point_energy_meV_per_atom": 65.6, "vibrational_free_energy_meV_per_atom": {"50 K": 66, "100 K": 65, "200 K": 57, "298 K": 43, "600 K": -39, "1000 K": -203}, "vibrational_entropy_J_per_K_mol_atoms": {"50 K": 0.5, "100 K": 3.2, "200 K": 10.9, "298 K": 17.8, "600 K": 33.0, "1000 K": 45.1}, "isochoric_heat_capacity_J_per_K_mol_atoms": {"50 K": 1.7, "100 K": 6.9, "200 K": 15.2, "298 K": 19.3, "600 K": 23.3, "1000 K": 24.3}, "isochoric_specific_heat_at_298_K_J_per_g_K": 0.684, "mean_on_site_force_constant_N_per_m": {"Ca": 121, "Co": 474, "Ti": 267, "O": 187}, "rms_displacement_along_one_axis_at_298_K_Å": {"Ca": 0.08, "Co": 0.049, "Ti": 0.062, "O": 0.077}, "rms_displacement_along_one_axis_at_0_K_Å": {"Ca": 0.048, "Co": 0.032, "Ti": 0.039, "O": 0.056}, "rms_displacement_by_axis_at_298_K_Å": {"Ca": {"a": 0.079, "b": 0.082, "c": 0.079}, "Co": {"a": 0.049, "b": 0.05, "c": 0.049}, "Ti": {"a": 0.062, "b": 0.062, "c": 0.062}, "O": {"a": 0.076, "b": 0.078, "c": 0.076}}}, "ground_state": {"method": "r²SCAN+U", "program": "dft", "energy_above_hull_meV_per_atom": 53, "magnetic_order": "antiferromagnetic"}, "notes_on_the_results": {"notes": ["The optical frequencies at Γ are without the shift of the longitudinal modes, which takes none above the highest.", "The zone's boundary is listed only where a wave doubles the cell. The softest mode there has 49% of its kinetic energy on Ca, 37% on O and 14% on Ti.", "The forces are those of its calculated antiferromagnetic order at 0 K."]}, "run_times": {"this_property": ["r²SCAN+U single point, 146 runs (spin-polarised): from 57 s (40 atoms, 64 k-points) to 8.9 min (80 atoms, 32 k-points) on 16 vCPUs, summing to 9.1 h.", "PBEsol+U single point, 4 runs (40 atoms, spin-polarised): from 32 s (32 k-points) to 75 s (96 k-points) on 16 vCPUs (Intel Xeon), summing to 3.3 min.", "PBEsol+U search for the lowest filling of the orbitals (40 atoms, 9 k-points, spin-polarised, light settings): 2.5 min on 4 vCPUs (AMD EPYC).", "PBEsol+U relaxation (40 atoms, 48 k-points, spin-polarised, 7 steps): 88 s on 16 vCPUs (Intel Xeon).", "PBEsol+U single point with band energies, 2 runs (40 atoms, 96 k-points, spin-polarised): 51 s (bands at 20 k-points) and 2.1 min (bands at 115 k-points) on 16 vCPUs (Intel Xeon).", "PBEsol+U DFPT permittivity and Born charges with their ground state (40 atoms, 54 k-points, further k-points of its own for the field's response, spin-polarised): 19 min on 16 vCPUs (Intel Xeon).", "phonopy, phonon spectrum and thermal properties from given force constants (20 atoms): 8 s on 4 vCPUs (AMD EPYC).", "phonopy, phonon density of states from given force constants (20 atoms): 5 s on 4 vCPUs (AMD EPYC).", "phonopy, phonon dispersion from given force constants (20 atoms): 3 s on 4 vCPUs (AMD EPYC).", "Together these used 153 vCPU-hours."]}}